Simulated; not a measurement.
{"formula": "CsPd2F5", "space_group": "Imma", "property": "band gap and magnetic moments under pressure", "method": {"name": "r²SCAN, from cells of slightly less and more volume with the shape and atoms relaxed, at 0 K", "program": "dft", "known_error": "In our tests of r²SCAN on nine mostly stiff crystals without moments, the gap's dE/d ln V was on average 1.0 eV from the measured one and its dE/dP 7 meV per GPa, though a soft crystal's error per GPa can be many times that, and those tests say nothing of a magnet's slopes."}, "notes": ["The remaining notes are on the crystal's structure and ground state.", "r²SCAN can choose the wrong magnetic order, or give one to a crystal that really has none."], "caution": "The crystal's structure or ground state is in some doubt; see the notes after the results.", "values": {"gap_slope_with_pressure_meV_per_GPa": -41.0, "gap_slope_with_log_volume_eV": 1.51, "least_direct_gap_slope_with_log_volume_eV": 1.99, "log_moment_slope_with_log_volume": 0.05, "hydrostatic_bulk_modulus_GPa": 36.7}, "structure": {"cell": {"a": 6.47, "b": 7.925, "c": 10.732}, "sites": [["Cs", "4e", 0, 0.25, 0.6105], ["Pd", "4a", 0, 0, 0], ["Pd", "4c", 0.25, 0.25, 0.25], ["F", "4e", 0, 0.25, 0.9174], ["F", "16j", 0.2542, 0.0736, 0.1204]], "relaxed_in": "r²SCAN", "starting_structure": "a measured one from the Crystallography Open Database"}, "ground_state": {"method": "r²SCAN", "program": "dft", "energy_above_hull_meV_per_atom": 0, "band_gap_eV": 0.94, "magnetic_order": "antiferromagnetic"}, "notes_on_the_results": {"notes": ["With 2% less and more volume (steps of 0.02 in ln V), and the shape and atoms relaxed, in the same magnetic order, the pressure changes by +0.77 and −0.70 GPa, which is a bulk modulus of 36.7 GPa. Each 1% of volume changes a by 0.63%, b by 0.06% and c by 0.31%.", "The r²SCAN gap changes by −31 meV when squeezed and by +29 meV when stretched, so dE/d ln V is 1.51 eV and dE/dP is −41.0 meV per GPa.", "The least direct gap changes by −42 meV when squeezed and by +38 meV when stretched, so its dE/d ln V is 1.99 eV and its dE/dP is −54.3 meV per GPa.", "The integral of the spin density's size, which is 0.25 μB per atom, changes by −0.10% when squeezed and by +0.11% when stretched, so d ln m/d ln V is 0.05.", "The remaining notes are on the crystal's structure and ground state.", "Without a U, the gap in r²SCAN of a compound with moments on an open d shell can be several times too narrow."]}, "run_times": {"this_property": ["r²SCAN relaxation in a fixed cell, 8 runs (16 atoms, 144 k-points, spin-polarised): from 18 s (1 step) to 53 s (5 steps) on 16 vCPUs (AMD EPYC), summing to 4.3 min.", "r²SCAN single point with band energies, 3 runs (16 atoms, 144 k-points, bands at 53 k-points, spin-polarised): 21 to 32 s each on 16 vCPUs (AMD EPYC), summing to 83 s.", "Together these used 91 vCPU-minutes."]}}